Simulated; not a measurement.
{"formula": "C8H8N2O3", "space_group": "P-1", "property": "orbital make-up of the electronic states", "method": {"name": "r²SCAN+rVV10, with Löwdin's projections of the states", "program": "our DFT code", "known_error": "In our tests on 61 crystals, our DFT code and VASP agreed within 0.05 eV on a centre and 1 point on a share nine times in ten, but another choice of orbitals often changes a share by 10 to 60% of itself, and typically moves a centre by 0.1 eV, or by 0.3 for an early metal's d and 0.7 for a metal's p."}, "notes": ["Our DFT code projects the states on free atoms' orbitals, made orthogonal by Löwdin's method, and our own script averages over energy, so counts and shares are approximate.", "A shell's centre is the mean energy of the middle 80% of its filled states, over all its element's atoms, and its marks are the means around their 10% and 90% points. Its count includes its share of the bonds, so a formally empty shell has one too.", "Energies are from the valence-band top, and states are counted down to −12 eV. A shell may have gaps between its marks, so its centre is a mean and needn't be a level. Weight in a distant band can pull a mark far out, and the centre too.", "The shares of the highest filled and the lowest empty state are means over any states that are degenerate with them. Those within 0.3 eV can differ, since a flatter band nearby can outweigh that state.", "The rest of the states lies in shells that aren't named, such as most elements' outer s, or in no orbital, as between the atoms.", "The remaining notes are on the crystal's structure and ground state.", "In a crystal of molecules, the gap in r²SCAN+rVV10 was typically 35 to 45% narrower than by G₀W₀ in our tests."], "caution": "Some of these results are doubtful; see the notes after them.", "values": {"filled_shells": {"C 2p": {"electrons_per_atom": 2.6, "centre_eV": -4.91, "lower_mark_eV": -9.8, "upper_mark_eV": -0.6}, "H 1s": {"electrons_per_atom": 0.6, "centre_eV": -6.39, "lower_mark_eV": -10.5, "upper_mark_eV": -3.2}, "O 2p": {"electrons_per_atom": 4.8, "centre_eV": -3.04, "lower_mark_eV": -7.2, "upper_mark_eV": -0.8}, "N 2p": {"electrons_per_atom": 3.6, "centre_eV": -6.28, "lower_mark_eV": -11.0, "upper_mark_eV": -2.0}}, "shares_within_0.3_eV_of_the_valence_band_top_percent": {"C 2p": 86, "O 2p": 8, "N 2p": 5, "the rest": 1}, "shares_within_0.3_eV_of_the_conduction_band_bottom_percent": {"C 2p": 59, "N 2p": 21, "O 2p": 16, "the rest": 4}, "shares_of_the_highest_filled_state_percent": {"C 2p": 91, "O 2p": 7, "N 2p": 2, "the rest": 1}, "shares_of_the_lowest_empty_state_percent": {"C 2p": 60, "N 2p": 19, "O 2p": 16, "the rest": 4}}, "structure": {"cell": {"a": 4.417, "b": 8.608, "c": 10.603, "alpha": 70.96, "beta": 87.37, "gamma": 89.64}, "sites": [["C", "2i", 0.0113, 0.2345, 0.1542], ["C", "2i", 0.0857, 0.2171, 0.2854], ["C", "2i", 0.135, 0.1331, 0.0867], ["C", "2i", 0.25, 0.5864, 0.7774], ["C", "2i", 0.2899, 0.0996, 0.354], ["C", "2i", 0.3342, 0.0144, 0.1563], ["C", "2i", 0.413, -0.0011, 0.287], ["C", "2i", 0.4766, 0.4578, 0.7729], ["H", "2i", 0.0696, 0.6564, 0.5804], ["H", "2i", 0.0742, 0.1466, -0.0142], ["H", "2i", 0.1723, 0.3672, 0.5921], ["H", "2i", 0.1779, 0.658, 0.3826], ["H", "2i", 0.3023, 0.6032, 0.971], ["H", "2i", 0.3427, 0.0889, 0.4551], ["H", "2i", 0.43, 0.9284, 0.1105], ["H", "2i", 0.4267, 0.0955, 0.6651], ["O", "2i", 0.0006, 0.6893, 0.4282], ["O", "2i", 0.3682, 0.5994, 0.1272], ["O", "2i", 0.4921, 0.4244, 0.6661], ["N", "2i", 0.0807, 0.669, 0.6765], ["N", "2i", 0.1982, 0.6416, 0.8804]], "relaxed_in": "r²SCAN+rVV10", "starting_structure": "a measured one from the Crystallography Open Database"}, "ground_state": {"method": "r²SCAN+rVV10", "program": "our DFT code", "energy_above_hull_meV_per_atom": 156, "magnetic_order": "none"}, "notes_on_the_results": {"notes": ["What a shell has below the lowest energy that is counted, as in the 2s bands of N, O and F, is left out, so its count can be short. That limit may run through a band here, so the marks and centres of H 1s and N 2p may depend on it."]}, "run_times": {"this_property": ["Our DFT code, r²SCAN+rVV10 single point with density of states (42 atoms, 54 k-points, 546-point k-mesh for the density of states): 3.1 min on 16 vCPUs (Intel Xeon)."]}}